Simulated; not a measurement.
{"formula": "NaYTe4O10", "space_group": "P4_2/nbc", "property": "relaxed structure and ground state", "method": {"name": "PBE", "program": "VASP 6.6.1", "in_general": "The crystal is relaxed with density functional theory in VASP, a plane-wave PAW code, using PBE, a GGA functional, with spin. DFT starts from a learned potential's guess (PET-MAD or PET-OMat) where that lies near the starting structure, and from the starting structure too where the guess goes far. A few collinear magnetic orders are tried wherever a moment survives, and the relaxation keeps the starting symmetry unless such an order lowers it. All this is at 0 K, for perfectly ordered crystals, without zero-point energy, spin–orbit coupling, a Hubbard U or long-range dispersion forces. VASP gives the energies, forces and stresses, and our own optimiser moves the atoms and the cell, with the stress corrected for the finite cutoff."}, "values": {"volume_Å3_per_atom": 17.71, "density_g_per_cm3": 4.59, "formation_energy_eV_per_atom": -1.567, "band_gap_eV": 3.08, "least_direct_gap_eV": 3.08, "magnetic_order": "none"}, "structure": {"origin_choice": 2, "cell": {"a": 9.125, "c": 13.608}, "sites": [["Na", "4c", 0.25, 0.25, 0.25], ["Y", "4a", 0.25, 0.25, 0], ["Te", "16k", 0.031, 0.5566, 0.1195], ["O", "8j", 0.5444, 0.5444, 0.25], ["O", "16k", 0.0274, 0.1259, 0.9479], ["O", "16k", 0.0943, 0.1719, 0.3737]], "relaxed_in": "PBE", "starting_structure": "a measured one from the Crystallography Open Database", "before_relaxation": {"space_group": "P4_2/nbc", "origin_choice": 2, "cell": {"a": 8.934, "c": 13.485}, "sites": [["Na", "4c", 0.25, 0.25, 0.25], ["Y", "4a", 0.25, 0.25, 0], ["Te", "16k", 0.0348, 0.5557, 0.1218], ["O", "8j", 0.5466, 0.5466, 0.25], ["O", "16k", 0.03, 0.1254, 0.9464], ["O", "16k", 0.0924, 0.1694, 0.3716]]}}, "measured": ["Measured at 298 K: a = 8.934 Å and c = 13.485 Å (Kim et al., Inorganic Chemistry, 2014; COD 4341953). The relaxed volume is 5.3% larger. In the measured cell, the relaxed fractional coordinates put every atom within 0.05 Å of its measured place."], "notes_on_the_results": {"notes": ["Relaxed NaYTe₄O₁₀: space group P4_2/nbc, 64 atoms in the primitive cell, 17.71 Å³ per atom, 4.59 g/cm³", "Neighbours: Na has 6 O (4 at 2.31 and 2 at 2.65 Å). Y has 8 O (4 at 2.34 and 4 at 2.43 Å). Te has 4 O (3 at 1.89 to 2.01 and 1 at 2.48 Å) [TeO₃ trigonal pyramid]. O1 has 2 Te at 2.01 Å (137° apart) and 1 Na at 2.65 Å. O2 has 2 Te at 1.90 and 2.48 Å and 1 Y at 2.43 Å. O3 has 1 Te at 1.89 Å, 1 Na at 2.31 Å and 1 Y at 2.34 Å. The shortest Na–Y distance is 3.40 Å.", "Formation energy: −1.567 eV per atom, from bcc Na (space group Im-3m), hcp Y (space group P6_3/mmc), trigonal Te (space group P3_121) and O₂ molecules.", "Magnetism: no moments survive from a start with parallel spins.", "Band gap (PBE): 3.08 eV, direct, at Γ. The valence bands are as high at a point near k = (0, 0, 0.22), to within 0.01 eV. Here k is in the reciprocal axes of the conventional cell."]}, "run_times": {"this_calculation": ["The learned potential PET-MAD, first guess at the structure, which DFT may not use (64 atoms): 19 s on 4 vCPUs (AMD EPYC).", "VASP, PBE single point, 2 runs (64 atoms): 5.0 min (4 k-points, spin-polarised, light settings) and 12 min (36 k-points) on 32 vCPUs (Intel Xeon).", "The learned potential PET-OMat, finite-difference Hessian to precondition DFT's relaxation (64 atoms): 13 s on 4 vCPUs (AMD EPYC).", "VASP, PBE relaxation (64 atoms, 4 k-points, 4 steps): 10 min on 32 vCPUs (Intel Xeon).", "VASP, PBE single point with band energies (64 atoms, 8 k-points, bands at 66 k-points): 30 min on 32 vCPUs (Intel Xeon).", "Together these used 30 vCPU-hours."]}}